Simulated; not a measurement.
{"formula": "CsMn(SeO4)2", "space_group": "C2/m", "property": "Bader charges", "method": {"name": "r²SCAN, with Bader's analysis of the density", "program": "our DFT code", "known_error": "In our tests on over 100 crystals, our DFT code's and VASP's mean charges of an element differed by 0.01 e in the median, and by about 0.3 e at most, in perchlorates, where our DFT code's match a calculation with all the electrons."}, "notes": ["A Bader charge is not an oxidation state: in a salt it's usually smaller, and in an alloy it also counts how the atoms share the space.", "Our own script averages the atoms' charges, and gives any maximum of the density on a bond between two like atoms of a non-metal or metalloid to those atoms.", "The remaining notes are on the crystal's structure and ground state.", "r²SCAN can choose the wrong magnetic order, or give one to a crystal that really has none."], "caution": "The crystal's structure or ground state is in some doubt; see the notes after the results.", "structure": {"cell": {"a": 8.845, "b": 5.344, "c": 8.699, "beta": 93.29}, "sites": [["Cs", "2a", 0, 0, 0], ["Mn", "2c", 0, 0, 0.5], ["Se", "4i", 0.3721, 0, 0.6752], ["O", "4i", 0.2402, 0, 0.5377], ["O", "4i", 0.3186, 0, 0.8499], ["O", "8j", 0.014, 0.2502, 0.3401]], "relaxed_in": "r²SCAN", "starting_structure": "a calculated one, made by putting other elements into a structure from the Materials Project or the Crystallography Open Database and relaxing it with the learned potential PET-OMat"}, "values": {"mean_charges_e": {"Cs": 0.93, "Mn": 1.93, "Se": 2.97, "O": -1.1}, "mean_basin_volumes_Å3": {"Cs": 36.8, "Mn": 7.8, "Se": 8.5, "O": 16.3}}, "ground_state": {"method": "r²SCAN", "program": "our DFT code", "energy_above_hull_meV_per_atom": 30, "magnetic_order": "antiferromagnetic"}, "notes_on_the_results": {"notes": ["The basins leave out 7% of the cell, where the density is under 0.001 electrons per bohr³.", "The remaining notes are on the crystal's structure and ground state.", "In rougher runs, whose k-points may differ, another magnetic order lies only 0.4 meV per Mn above the one that is given, and has a gap in r²SCAN that is about 0.3 eV wider.", "Without a U, the gap in r²SCAN of a compound with moments on an open d shell can be several times too narrow."]}, "run_times": {"this_property": ["Our DFT code, r²SCAN single point with Bader charges (24 atoms, 120 k-points, spin-polarised): 45 s on 16 vCPUs (Intel Xeon)."]}}